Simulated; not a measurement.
{"formula": "Mg4TeSe3", "space_group": "R3m", "property": "point defect", "of": {"defect": "Br on Se's site", "site": ["Se", "3a", 0, 0, 0.5547]}, "method": {"name": "r²SCAN+rVV10 supercell at one k-point, searched from several starting structures in PBEsol, corrected for its size, and set against HSE06's band edges", "program": "VASP 6.6.1, with our DFT code for the band edges and the permittivity, and pydefect 0.10.1 for the correction", "known_error": "Twenty donors' levels were 0.15 eV from measured ones on average, but the seven deeper than 0.1 eV were 0.4 off and the worst 1.4; formation energies were 0.5 eV off for Schottky and Frenkel pairs, nearly all in halides, and a like calculation of neutral oxygen vacancies was 0.8 eV off."}, "notes": ["The remaining notes are on the crystal's structure and ground state.", "The gap in r²SCAN+rVV10 is typically 20 to 30% too narrow, by our tests.", "With spin–orbit coupling a gap in r²SCAN+rVV10 is usually too narrow, so it needn't be nearer the real one than the gap without."], "caution": "Some of these results are doubtful; see the notes after them.", "values": {"host_band_gap_eV": 2.46, "stable_charges": [1, 0], "transition_levels": [{"charges": "+1/0", "above_valence_band_eV": 2.39, "below_conduction_band_eV": 0.06, "kind": "shallow donor"}], "formation_energy_with_fermi_level_at_valence_band_top_eV": {"+1": -1.1, "0": 1.29, "-1": 4.38}, "formation_energy_with_fermi_level_in_mid_gap_eV": 0.13, "growth_for_these_energies": {"favours_the_defect": "most", "chemical_potentials_from_elements_at_0_K_eV": {"Br": -2.56, "Se": -2.95}, "in_equilibrium_with": ["the phases into which the crystal would decompose, in its place", "elemental Mg", "solid MgSe from the Materials Project", "solid MgBr₂ from the Materials Project"]}}, "structure": {"cell": {"a": 4.278, "c": 42.023}, "sites": [["Mg", "3a", 0, 0, 0], ["Mg", "3a", 0, 0, 0.2403], ["Mg", "3a", 0, 0, 0.4936], ["Mg", "3a", 0, 0, 0.7467], ["Te", "3a", 0, 0, 0.3065], ["Se", "3a", 0, 0, 0.0611], ["Se", "3a", 0, 0, 0.5547], ["Se", "3a", 0, 0, 0.8078]], "relaxed_in": "r²SCAN+rVV10", "starting_structure": "a calculated one, made by putting other elements into a structure from the Materials Project or the Crystallography Open Database and relaxing it with the learned potential PET-OMat"}, "ground_state": {"method": "r²SCAN+rVV10", "program": "our DFT code", "energy_above_hull_meV_per_atom": 37, "magnetic_order": "none"}, "notes_on_the_results": {"notes": ["Charges from +1 to −1 were calculated, in a supercell of 56 atoms whose images lie 11.3 Å apart. There, at one mean-value k-point, away from Γ, VASP relaxed 13 defect structures with PBEsol, and then, with r²SCAN+rVV10, the best at each charge that the defect held. A relaxation stops, often at its first step in the second functional, once it is predicted to gain under 4 meV more in the first or 8 meV in the second, and that gain is counted. One that runs out of steps may have up to 50 meV left. The size correction (after Kumagai and Oba) uses a static permittivity of 6.9. Of three sites it is on the one that is lowest at a charge of +1, by 0.06 and 0.11 eV in PBEsol. Its other charges were started only there, and on another site its levels may differ.", "Aligned by the mean electrostatic potential, HSE06's valence-band top lies 0.28 eV below r²SCAN+rVV10's, and its conduction-band bottom 0.03 eV above r²SCAN+rVV10's, whose gap is 2.15 eV with the supercell's settings. These values leave out spin–orbit coupling, which narrows the ground state's gap by 0.27 eV. Unless it is said below, a deep level stays put while those edges move, so its depth changes by that edge's shift.", "The level (+1/0) is shallow: no deeper state of its electron was found by a search that began in PBEsol, and a hydrogen-like model with a calculated band mass of 0.22 free-electron masses binds it by roughly 0.063 eV. No negative state was found to be stable in the gap (though the crossing (+1/−1) lies only 0.28 eV inside the conduction band).", "At a charge of +1, it has 4 Mg at 2.75 to 2.84 Å, where Se had 4 Mg at 2.57 to 2.60 Å.", "At a charge of −1 it or the atoms near it can rearrange, but the best such structure that was found misses being stable by 0.62 eV where it comes nearest: it has 4 Mg at 2.60 to 3.08 Å, where Se had 4 Mg at 2.57 to 2.60 Å, and lies 0.6 Å off the site, and 2 Mg atoms have moved 0.7 to 0.8 Å off their sites.", "These energies put the crystal 37 meV per atom above its competing phases of other formulas, so it is taken as level with them, which narrows the chemical potentials' range or fixes them.", "Br₂ is taken as no richer than at 1000 K and 1 bar, and all else is at 0 K. With the Fermi level less than 1.10 eV above the valence-band top its energy is below zero, so it would form until it had pushed the Fermi level back.", "Only the nearest neighbours are listed, so longer bonds may be left out. HSE06 often makes so wide a gap too narrow, by a few tenths of an eV or, in the widest, by over 2 eV, so levels may lie further from one edge or both than is given, and one just inside the true gap may be missed. The edges' error also passes into the formation energies of charged states, and of those with a shallow or localised carrier."]}, "run_times": {"this_property": ["Our DFT code, r²SCAN single point, 2 runs (8 atoms): 5 s (49 k-points) and 6 s (196 k-points) on 4 vCPUs (AMD EPYC 9R45).", "Our DFT code, r²SCAN single point with band energies, 3 runs (8 atoms): from 6 s (49 k-points, bands at 8 k-points) to 15 s (49 k-points, bands at 41 k-points) on 4 vCPUs, summing to 30 s.", "Our DFT code, HSE06 single point with band energies (8 atoms, 49 k-points, bands at 1 k-point): 48 s on 16 vCPUs (Intel Xeon).", "Our DFT code, r²SCAN DFPT Γ-point phonons, permittivity and Born charges with their ground state (8 atoms, 100 k-points, further k-points of its own for the field's response): 5 s on one H100 GPU.", "pydefect, finite-size charge corrections, 12 runs: 1 to 3 s each on 4 vCPUs, summing to 25 s.", "Its runs, timed or not, include those on the perfect crystal, and any on an element, but not those behind its hull of competing phases."]}}